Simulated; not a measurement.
{"formula": "Gd2SnI2", "space_group": "P-3m1", "property": "band gap", "method": {"name": "HSE06, without phonons or spin–orbit coupling", "program": "dft", "known_error": "In our tests on 27 semiconductors to which it gave under 1 eV, HSE06 missed the measured gap by 0.2 eV on average."}, "notes": ["Spin–orbit coupling, which is left out, may narrow or close this gap.", "In our tests on 207 iodides, it took 0.2 eV off the gap in the median, and up to 0.5.", "HSE06 with spin–orbit coupling isn't set up here for magnets.", "The remaining notes are on the crystal's structure and ground state.", "r²SCAN+rVV10 can choose the wrong magnetic order, or give one to a crystal that really has none."], "values": {"band_gap_eV": 0.22, "gap_type": "indirect", "valence_top_at": "Γ", "conduction_bottom_at": "M", "least_direct_gap_eV": 0.71, "least_direct_gap_at": "M", "band_gap_with_spin_orbit_eV": null}, "structure": {"cell": {"a": 4.399, "c": 10.733}, "sites": [["Gd", "2d", "1/3", "2/3", 0.1601], ["Sn", "1a", 0, 0, 0], ["I", "2d", "1/3", "2/3", 0.6597]], "relaxed_in": "r²SCAN+rVV10", "starting_structure": "a calculated one, made by putting other elements into a structure from the Materials Project or the Crystallography Open Database and relaxing it with the learned potential PET-OMat"}, "ground_state": {"method": "r²SCAN+rVV10", "program": "dft", "energy_above_hull_meV_per_atom": 0, "band_gap_eV": 0.12, "band_gap_with_spin_orbit_eV": 0.0, "magnetic_order": "antiferromagnetic"}, "run_times": {"this_property": ["HSE06 single point with band energies, 3 runs (5 atoms, 50 k-points, spin-polarised): from 29 s (bands at 2 k-points) to 51 s (bands at 7 k-points) on 16 vCPUs, summing to 1.8 min.", "PBEsol+U single point, 2 runs (5 atoms, 36 k-points, spin-polarised): 5 to 10 s each on 4 vCPUs (AMD EPYC).", "PBEsol+U search for the lowest filling of the orbitals (5 atoms, 36 k-points, spin-polarised, light settings): 19 s on 4 vCPUs (Intel Xeon 6975P-C).", "Together these used 31 vCPU-minutes."]}}